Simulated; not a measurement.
{"property": "energy of a planar fault", "host": "WSi2", "host_structure": "C11b", "fault": "stacking fault on (1 1 0), with a shift of 1/4[1 -1 1]", "condition": "−3% of normal strain", "series": ["The stacking fault on (1 1 0), with a shift of 1/4[1 -1 1] in C11b WSi2, by normal strain"], "definition": "The energy is the excess over the perfect crystal, for each unit of the fault's area. The strain lies along the normal, with the plane's lattice held, and the crystal free to shear. Every functional's energy is at r²SCAN's constant normal stress, and counts the work done against that, which is most of the strain's effect, so their agreement on it says little.", "method": "r²SCAN, with plane waves and PAW, in a periodic cell of 33 atoms with no vacuum, and one fault in its 24 Å. Its structure was searched for in the unstrained neutral crystal. The learned potential PET-MAD relaxed 4 shaken starts, and 4 in cells doubled in the plane. r²SCAN relaxed the ideal structure, the potential's lowest and a shake of the best, with the atoms and the cell's third vector free. No atom was added or removed. The best was then shaken and relaxed again with the normal strain, so a quite different form that this favours would be missed. The plane waves faded out smoothly about a cutoff of 330 eV, with Gaussian smearing of 0.2 eV, and energies are taken to zero width. It was relaxed on 9×9×2 (generalised) k-points, and its energy is on 18×18×4 (generalised). The DFT code's search for lower electronic states ran on each final structure, on the coarser mesh, and included magnetic ones. PBEsol, RPBE and LDA repeated it as single points on r²SCAN's structures, at 330, 330 and 330 eV. The structures were scaled by 0.999 for PBEsol, 1.011 for RPBE and 0.993 for LDA, which brings the pure host to that functional's own volume. There is no spin–orbit coupling, and no vibration or temperature. Neighbours are listed out to 3.15 Å, or to 1.22 times the nearest one's distance if that is more.", "known_errors": "This method missed its check against measurements. On 15 faults in eight ordered metals the median error was 41% (57 mJ/m²), 13 were too high, seven of them twofold or more, and only 52 of 75 pairs were in the right order. Cells half as long again moved 14 faults' energies by 1.2 mJ/m² (0.5%) on average, and at most by 9 (2.5%). A search with about three times the starts changed none of 19 boundaries drawn at random. A metal's expansion is an estimate, corrected by the finer mesh's stress and a guessed stiffness, and can differ by 0.05 Å from its relaxed structure's. The effect of strain or of carriers hasn't been checked against measurements.", "fault_energy_mJ_per_m2": {"r2SCAN": 399, "PBEsol": 361, "RPBE": 347, "LDA": 362}, "agreement": "The methods agree on the sign. They span 52, or 14% of their mean size.", "at_the_fault_r2SCAN": {"energy_for_each_cell_of_the_plane_meV": 441.3, "area_of_that_cell_ang2": 17.72, "on_the_coarser_mesh_mJ_per_m2": 391, "expansion_along_the_normal_ang": -0.08, "nearest_inequivalent_atoms": [{"element": "W", "height_ang": -5.46, "neighbours_ang": "2 Si at 2.546, 2 Si at 2.560, 6 Si at 2.612", "bader_charge_e": 0.03}, {"element": "Si", "height_ang": -5.46, "neighbours_ang": "1 W at 2.549, 1 W at 2.564, 2 Si at 2.567, 1 Si at 2.578, 3 W at 2.612, 2 Si at 2.628", "bader_charge_e": -0.01}, {"element": "Si", "height_ang": -3.26, "neighbours_ang": "1 Si at 2.541, 2 W at 2.545, 1 Si at 2.567, 1 Si at 2.584, 3 W at 2.612, 1 Si at 2.622, 1 Si at 2.628, 1 Si at 3.135", "bader_charge_e": -0.02}, {"element": "W", "height_ang": -3.25, "neighbours_ang": "2 Si at 2.542, 2 Si at 2.564, 6 Si at 2.612", "bader_charge_e": 0.05}, {"element": "W", "height_ang": -1.07, "neighbours_ang": "2 Si at 2.522, 2 Si at 2.545, 2 Si at 2.584, 2 Si at 2.605, 2 Si at 2.646, 2 W at 3.114", "bader_charge_e": 0.02}, {"element": "Si", "height_ang": -1.07, "neighbours_ang": "1 Si at 2.508, 1 W at 2.522, 1 Si at 2.541, 1 W at 2.542, 1 Si at 2.559, 1 W at 2.584, 1 W at 2.605, 1 Si at 2.636, 1 Si at 2.641, 1 W at 2.646, 2 Si at 3.120, 1 Si at 3.135", "bader_charge_e": -0.02}]}, "perfect_crystal_r2SCAN": {"space_group": "I4/mmm (139)", "unstrained_cell_to_which_the_indices_refer": {"a_ang": 3.211, "b_ang": 3.211, "c_ang": 7.804, "alpha": 90.0, "beta": 90.0, "gamma": 90.0}, "bulk_modulus_at_fixed_shape_and_sites_GPa": 237, "stress_xx_yy_zz_GPa_tension_positive": [-3.1, -2.5, -16.8], "atoms": [{"element": "W", "neighbours_ang": "4 Si at 2.554, 2 Si at 2.608, 4 Si at 2.613", "bader_charge_e": 0.03}, {"element": "Si", "neighbours_ang": "2 W at 2.554, 2 Si at 2.565, 1 Si at 2.587, 1 W at 2.608, 2 W at 2.613, 2 Si at 2.624", "bader_charge_e": -0.02}]}, "structure_r2SCAN": {"space_group": "C2/m (12)", "cell_ang": [[4.514, 0.0, 0.0], [2.23, 3.925, 0.0], [-2.257, 0.0, 24.145]], "atoms_ang": ["W 3.374 1.964 1.158", "Si 1.119 0.652 1.156", "Si 5.629 3.276 1.156", "W 0.002 0.002 3.362", "Si 4.491 2.614 3.358", "Si 2.257 1.314 3.358", "W 3.374 1.964 5.568", "Si 1.116 0.650 5.560", "Si 5.632 3.278 5.560", "W 0.002 0.002 7.776", "Si 4.490 2.616 7.762", "Si 2.258 1.313 7.762", "W 3.374 1.964 9.954", "Si 1.152 0.644 9.950", "Si 1.081 3.284 9.950", "W 1.117 1.964 12.099", "Si 3.410 0.644 12.103", "Si 3.338 3.284 12.103", "W 2.259 0.002 14.276", "Si 2.233 2.616 14.291", "Si 0.001 1.313 14.291", "W 1.117 1.964 16.485", "Si -1.141 0.650 16.492", "Si 3.375 3.278 16.492", "W 2.259 0.002 18.691", "Si 2.233 2.614 18.695", "Si 0.000 1.314 18.695", "W 1.117 1.964 20.894", "Si -1.138 0.652 20.897", "Si 3.371 3.276 20.897", "W 2.259 0.002 23.099", "Si 2.234 2.615 23.099", "Si -0.001 1.314 23.099"]}, "run_times": ["r²SCAN relaxation of the perfect crystal, in the DFT code (3 atoms): 45 s on 8 vCPUs (AMD EPYC).", "a search of a boundary's structures on the learned potential PET-MAD (33 atoms): 40 s on 16 vCPUs (Intel Xeon).", "r²SCAN relaxation of a fault, with single points of it and of the perfect crystal, in the DFT code (33 atoms): 418 s on 16 vCPUs (AMD EPYC).", "r²SCAN relaxation of a fault under its strain or carriers, with single points of it and of the perfect crystal, in the DFT code (33 atoms): 467 s on 16 vCPUs (AMD EPYC).", "PBEsol search for the perfect crystal's volume, in the DFT code (3 atoms): 11 s on 8 vCPUs (AMD EPYC).", "PBEsol single points on r²SCAN's structures, in the DFT code (33 atoms): 224 s on 16 vCPUs (Intel Xeon).", "RPBE search for the perfect crystal's volume, in the DFT code (3 atoms): 21 s on 8 vCPUs (AMD EPYC).", "RPBE single points on r²SCAN's structures, in the DFT code (33 atoms): 147 s on 16 vCPUs (AMD EPYC).", "LDA search for the perfect crystal's volume, in the DFT code (3 atoms): 15 s on 8 vCPUs (AMD EPYC).", "LDA single points on r²SCAN's structures, in the DFT code (33 atoms): 279 s on 16 vCPUs (Intel Xeon)."]}